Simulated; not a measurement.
{"formula": "PbF2", "space_group": "Fm-3m", "property": "relaxed structure and ground state", "method": {"name": "PBE", "program": "dft", "in_general": "The crystal is relaxed with density functional theory in a plane-wave PAW code, using PBE, a GGA functional, with spin. DFT starts from a learned potential's guess (PET-MAD or PET-OMat) where that lies near the starting structure, and from the starting structure too where the guess goes far. A few collinear magnetic orders are tried wherever a moment survives, and the relaxation keeps the starting symmetry unless such an order lowers it. All this is at 0 K, for perfectly ordered crystals, without zero-point energy, spin–orbit coupling, a Hubbard U or long-range dispersion forces.", "caveats": ["Spin–orbit coupling, which is left out, may narrow this gap. In our tests on 186 insulators with lead, pooled over methods from PBE and r²SCAN to hybrids and G₀W₀, it took 0.3 eV off the gap in the median, and up to 1.4."]}, "values": {"volume_Å3_per_atom": 18.01, "density_g_per_cm3": 7.54, "formation_energy_eV_per_atom": -2.368, "band_gap_eV": 4.42, "least_direct_gap_eV": 4.56, "magnetic_order": "none"}, "structure": {"cell": {"a": 6.001}, "sites": [["Pb", "4a", 0, 0, 0], ["F", "8c", 0.25, 0.25, 0.25]], "relaxed_in": "PBE", "starting_structure": "a measured one from the Crystallography Open Database", "before_relaxation": {"space_group": "Fm-3m", "cell": {"a": 5.94}, "sites": [["Pb", "4a", 0, 0, 0], ["F", "8c", 0.25, 0.25, 0.25]]}}, "measured": ["Measured at an unlisted temperature: a = 5.940 Å (Achary and Tyagi, Powder Diffraction, 2005; COD 9014557). The relaxed volume is 3.1% larger."], "notes_on_the_results": {"notes": ["Relaxed PbF₂: space group Fm-3m, 3 atoms in the primitive cell, 18.01 Å³ per atom, 7.54 g/cm³", "Neighbours: Pb has 8 F at 2.60 Å [PbF₈ cube]. F has 4 Pb at 2.60 Å.", "Formation energy: −2.368 eV per atom, from fcc Pb (space group Fm-3m) and F₂ molecules.", "Magnetism: no moments survive from a start with parallel spins.", "Band gap (PBE): 4.42 eV, indirect, from W to X. The least direct gap is 4.56 eV, at X. Spin–orbit coupling, which is left out, may narrow this gap. In our tests on 186 insulators with lead, pooled over methods from PBE and r²SCAN to hybrids and G₀W₀, it took 0.3 eV off the gap in the median, and up to 1.4."]}, "run_times": {"this_calculation": ["PBE single point (3 atoms, 6×6×6 k-mesh, spin-polarised): 4 s on 4 vCPUs (Intel Xeon).", "PBE relaxation, 2 runs (3 atoms): 4 s (9×9×9 k-mesh, 2 steps) and 7 s (6×6×6 k-mesh, 6 steps) on 4 vCPUs (Intel Xeon).", "PBE single point with band energies, 2 runs (3 atoms, 6×6×6 k-mesh): 1 s (bands at 47 k-points) and 2 s (bands at 12 k-points) on 4 vCPUs (Intel Xeon).", "Together these used 72 vCPU-seconds."]}}